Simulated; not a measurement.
{"step": "AlH(N(CH3)3)* → AlH* + N(CH3)3*", "face": "Al₃Sc(111)", "about": "Part of a network of reactions for the thermal atomic layer deposition of Al3Sc on itself. The slab was cut from the crystal at rev-vdW-DF2's lattice (a = 4.094 Å), and is 7.3 Å thick, with its lowest 50% of atoms held and Al and Sc outermost. In rev-vdW-DF2 it had the lowest surface energy of 9 endings of 5 low-index faces that aren't polar, each in its smallest cell, at chemical potentials midway between those of the film's equilibria with its two neighbouring solids. In rev-vdW-DF2's tests of this slab with Cl, CO and an adatom, a finer k-mesh than the energies' moved an energy of adsorption by up to 0.03 eV (2.3%), a wider cell (where the site was the same) by 0.04 eV (2.8%), and more held layers by 0.11 eV (7.6%), where the percentages are of those energies' mean size.", "method": "Plane-wave PAW DFT in our DFT code. rev-vdW-DF2 made the structures and vibrations, from starts that learned potentials proposed, and r²SCAN+rVV10, optB88-vdW and RPBE are single points on those structures. optB88-vdW is close kin to rev-vdW-DF2, so their agreement shows little, and RPBE has no dispersion, so it binds large fragments too weakly. A star marks what is adsorbed. Each fragment is alone in its cell on a clean face, where a film that grows is crowded and rough. Energies are electronic, with no zero-point energy unless they say so. The slab is Al48Sc16, with its lowest 32 atoms held, in a cell of 1.16 nm² by 25 Å, with a dipole correction. Its k-mesh is 2×2 shifted for structures and 3×3 shifted for energies, which are extrapolated from a Gaussian smearing of 0.2 eV. Each energy had a search for lower electronic states. rev-vdW-DF2's also tested for a magnet, and the other methods have spin only where it found one. Wavenumbers are with the slab held still, so by the reduced mass the stretch of a bond to one of its atoms is too low, by up to about half where that atom is much the lighter. Reactants and products are each at their lowest found, and apart, from runs that aren't among those timed here. Atoms count as bonded within 1.22 times the sum of their covalent radii plus 0.1 Å, and hollows of different stacking aren't told apart.", "search": "The learned potential PET-MAD began 18 scans and 40 guesses with the bonds half made, and refined the lowest, which it also tried at 24 other places. Another learned potential climbed from 32 copies of the lowest tops. DFT tried 3 of the lowest paths, and a lower one may exist. Moves between sites and conformers are taken to be faster than the step. One calculator jumped between all these structures, which is the likely cause of any warning on its trajectory's energy.", "known_errors": ["Against 15 barriers of small molecules on Ru, Rh, Ir and NiAl, derived from measurements (three are those of functionals that match molecular beams, one of them RPBE), the mean absolute error was 0.41 eV (46% of the mean size) in rev-vdW-DF2, 0.50 (55%) in r²SCAN+rVV10, 0.35 (39%) in optB88-vdW and 0.16 (18%) in RPBE. On average rev-vdW-DF2 put the 7 from the gas 0.56 eV (77%) too low, the 5 splittings on the surface 0.29 eV (31%) too low and the 3 recombinations 0.28 eV (22%) too high. In rev-vdW-DF2, 29 differences between them of over 0.2 eV (0.87 on average) were 58% off, and 86% had the right sign. So rev-vdW-DF2 missed our pass mark (0.2 eV and 25%, with differences under 50% off and 85% right in sign). RPBE met it. Trends between faces are barely tested. No measured case had a halogen, a precursor or a large ligand, or was on Mo or a silicide.", "In all 26 whole reactions that were checked against tabulated enthalpies (of metal halides, carbonyls and RuO₄), all four methods put the way from the gaseous precursor to the film too far uphill, by a mean 1.6 to 1.9 eV a molecule (47% to 57% of the mean size). Their spread doesn't show this error, and how it's shared among the steps is unknown.", "A random 162 steps were searched again on PET-MAD alone, about three times as hard and from another seed. In rev-vdW-DF2 its top was over 0.1 eV lower (about 14% of a typical barrier) in 24, and that much higher in 11. Only 10 of the lower ones were converged saddles that lead to the products, and those were at most 0.5 eV lower.", "As a test of the program alone, VASP made r²SCAN+rVV10 single points on the same structures for 1099 steps of smaller fragments without spin. Its barriers differed from our DFT code's by a mean 0.004 eV (0.6% of their mean size), and by at most 0.03."], "outcome": "The top is a saddle that was converged on DFT's forces, with a negative curvature along its mode. DFT relaxations from its two sides gave the structures before and after it. Those could stop at 0.05 eV/Å, so either may be a shelf and no true minimum.", "top_above_the_reactants_eV": {"rev-vdW-DF2": 0.58, "r²SCAN+rVV10": 0.62, "optB88-vdW": 0.54, "RPBE": 0.4, "range": "0.22 eV, 41% of their mean size (0.08 eV without RPBE)"}, "reaction_energy_eV": {"rev-vdW-DF2": 0.01, "r²SCAN+rVV10": -0.01, "optB88-vdW": -0.02, "RPBE": 0.07, "range": "0.09 eV, of values near zero (0.03 eV without RPBE)", "signs": "too near zero to tell"}, "rates": {"about": "By transition-state theory, at kT/h over the highest in free energy of the top and the two sides, with no tunnelling, diffusion or count of equivalent paths. Where two fragments meet, a constant is per site, and is to be multiplied by both coverages. The adsorbate's atoms vibrate harmonically on a rigid slab, with imaginary modes and those under 50 cm⁻¹ raised to that, which understates the entropy of what is loosely bound.", "°C": [200, 300, 400], "forward": {"rev-vdW-DF2_zero_point_change_to_the_top_eV": -0.07, "rev-vdW-DF2_prefactor_over_the_top_at_300_°C_per_s": "2.0e+13", "log10_rate_constant_per_s": {"rev-vdW-DF2": [7.8, 8.8, 9.5], "r²SCAN+rVV10": [7.4, 8.5, 9.2], "optB88-vdW": [8.2, 9.2, 9.8], "RPBE": [9.7, 10.4, 10.8], "range": [2.3, 1.9, 1.6], "range_without_RPBE": [0.8, 0.7, 0.6]}}, "backward": {"rev-vdW-DF2_zero_point_change_to_the_top_eV": -0.02, "rev-vdW-DF2_prefactor_over_the_top_at_300_°C_per_s": "1.3e+13", "log10_rate_constant_per_s": {"rev-vdW-DF2": [7.3, 8.3, 9.1], "r²SCAN+rVV10": [6.6, 7.8, 8.6], "optB88-vdW": [7.4, 8.4, 9.1], "RPBE": [9.7, 10.4, 10.8], "range": [3.1, 2.6, 2.2], "range_without_RPBE": [0.8, 0.6, 0.5]}}}, "in_rev-vdW-DF2": {"apart": {"AlH(N(CH3)3)*": "Al to 2 Al and 1 Sc; H to 1 Sc", "AlH*": "Al to 3 Al", "N(CH3)3*": "N to 1 Sc"}, "along_the_path": {"before": {"eV_against_the_top_on_the_structures_mesh": -0.44, "parting_Al1–N6_Å": 2.14, "bonded": "Al to 3 Al"}, "top": {"eV_against_the_top_on_the_structures_mesh": 0.0, "parting_Al1–N6_Å": 3.19, "bonded": "Al to 3 Al"}, "after": {"eV_against_the_top_on_the_structures_mesh": -0.49, "parting_Al1–N6_Å": 4.04, "bonded": "Al to 3 Al; N to 1 Sc"}}, "at_the_top": {"bonds_to_the_slab_Å": {"Al1–Al(s)": [2.56, 2.56, 2.68]}, "own_bonds_Å": {"C2–N6": 1.46, "N6–C7": 1.46, "N6–C11": 1.46, "Al1–H15": 1.59}, "bader_charge_e": "not given, as its basins were doubtful", "work_function_eV": {"clean": 4.43, "with_it": 4.03}, "largest_move_of_a_slab_atom_Å": 0.25, "wavenumbers_cm-1": "75i 33 48 69 87 115 120 185 261 277 287 297 393 400 417 422 521 815 1016 1016 1033 1082 1084 1173 1246 1247 1384 1388 1419 1424 1428 1434 1449 1454 1456 1852 2822 2840 2848 2938 2973 2974 2988 3024 3026", "structure_Å": "Al1 0.00 0.00 1.71; C2 -1.34 2.15 4.24; H3 -1.76 2.46 5.23; H4 -0.40 1.61 4.41; H5 -1.12 3.06 3.66; N6 -2.28 1.31 3.50; C7 -3.53 2.04 3.29; H8 -3.33 2.97 2.73; H9 -4.24 1.42 2.72; H10 -4.02 2.32 4.26; C11 -2.56 0.07 4.22; H12 -1.62 -0.48 4.39; H13 -3.03 0.27 5.21; H14 -3.24 -0.56 3.63; H15 0.36 -0.21 3.24; Al(s) 0.17 1.78 -0.11; Al(s) 1.71 -0.99 -0.10; Al(s) -1.46 -1.04 -0.11"}}, "run_times": ["a search for a fragment's poses with the learned potential PET-MAD (79 atoms): 816 s on 16 vCPUs (AMD EPYC).", "a search for a step's saddles with the learned potential PET-MAD (79 atoms): 1,695 s on 16 vCPUs (AMD EPYC).", "rev-vdW-DF2 search for a saddle and its ends in our DFT code, with the learned potential PET-MAD choosing the steps, 2 runs (79 atoms): 376 to 429 s each on 16 vCPUs (AMD EPYC).", "rev-vdW-DF2 relaxation of a slab in our DFT code (64 atoms): 17 s on 16 vCPUs (AMD EPYC).", "rev-vdW-DF2 single point on a slab in our DFT code, with a search for lower electronic states, 3 runs (64 to 79 atoms): 14 to 246 s each on 16 vCPUs (AMD EPYC).", "r²SCAN+rVV10 single point on a slab in our DFT code, with a search for lower electronic states, 2 runs (64 to 79 atoms): 59 to 168 s each on 16 vCPUs (AMD EPYC).", "optB88-vdW single point on a slab in our DFT code, with a search for lower electronic states, 2 runs (64 to 79 atoms): 23 to 34 s each on 16 vCPUs (AMD EPYC).", "RPBE single point on a slab in our DFT code, with a search for lower electronic states, 2 runs (64 to 79 atoms): 12 to 36 s each on 16 vCPUs (AMD EPYC).", "searches for saddles and their ends with a learned potential, and not DFT (79 atoms): 21 s on one shared H100.", "rev-vdW-DF2 force constants of an adsorbate by finite differences in our DFT code, 3 runs (79 atoms): 421 to 445 s each on 16 vCPUs (AMD EPYC)."]}